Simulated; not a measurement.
{"formula": "Sc4GeC2", "space_group": "Cmcm", "property": "band gap", "method": {"name": "HSE06, without phonons or spin–orbit coupling", "program": "dft", "known_error": "In our tests HSE06 closed several narrow gaps, of up to 0.3 eV, and an optical one of 0.75 eV. A zero can also be false where the real crystal has a lower symmetry."}, "notes": ["The remaining notes are on the crystal's structure and ground state.", "r²SCAN can give a metal moments that are too large, or that the real one lacks, and can choose the wrong order."], "structure": {"cell": {"a": 3.404, "b": 11.342, "c": 11.8}, "sites": [["Sc", "4a", 0, 0, 0], ["Sc", "4c", 0, 0.425, 0.25], ["Sc", "8f", 0, 0.2617, 0.6031], ["Ge", "4c", 0, 0.1129, 0.25], ["C", "8f", 0, 0.365, 0.0603]], "relaxed_in": "r²SCAN", "starting_structure": "a calculated one from the Alexandria database"}, "values": {"band_gap_eV": 0.0, "sizes_of_the_largest_moments_within_atomic_spheres_μB": {"Sc": 0.13}}, "ground_state": {"method": "r²SCAN", "program": "dft", "energy_above_hull_meV_per_atom": 40, "band_gap_eV": 0.0, "magnetic_order": "ferromagnetic", "kind_of_order_is_decided_in_this_method": false}, "notes_on_the_results": {"notes": ["Neither spin has a gap at the Fermi level in HSE06."]}, "run_times": {"this_property": ["HSE06 single point with band energies (14 atoms, 96 k-points, bands at 5 k-points, spin-polarised): 69 s on 16 vCPUs (AMD EPYC)."]}}